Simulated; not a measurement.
{"step": "CH3C(C)CHC(CH3)CH2O* → CH3C(C)CHC(CH3)CHO* + H*", "face": "Ru(10-11)", "about": "Part of a network of reactions for the thermal atomic layer deposition of Ru on itself. The slab was cut from the crystal at rev-vdW-DF2's lattice (a = 2.711, c = 4.276 Å), and is 6.5 Å thick, with its lowest 50% of atoms held. In rev-vdW-DF2 its surface energy is 10% above that of the lowest face that was tried, (0001). In rev-vdW-DF2's tests of this slab with Cl, CO and an adatom, a finer k-mesh than the energies' moved an energy of adsorption by up to 0.02 eV (1.0%), a wider cell (where the site was the same) by 0.008 eV (0.4%), and more held layers by 0.09 eV (4.8%), where the percentages are of those energies' mean size.", "method": "Plane-wave PAW DFT in our DFT code. rev-vdW-DF2 made the structures and vibrations, from starts that learned potentials proposed, and r²SCAN+rVV10, optB88-vdW and RPBE are single points on those structures. optB88-vdW is close kin to rev-vdW-DF2, so their agreement shows little, and RPBE has no dispersion, so it binds large fragments too weakly. A star marks what is adsorbed. Each fragment is alone in its cell on a clean face, where a film that grows is crowded and rough. Energies are electronic, with no zero-point energy unless they say so. The slab is Ru56, with its lowest 28 atoms held, in a cell of 0.93 nm² by 25 Å, with a dipole correction. Its k-mesh is 2×2 shifted for structures and 3×3 for energies, which are extrapolated from a Gaussian smearing of 0.2 eV. Each energy had a search for lower electronic states. rev-vdW-DF2's also tested for a magnet, and the other methods have spin only where it found one. Wavenumbers are with the slab held still, so by the reduced mass the stretch of a bond to one of its atoms is too low, by up to about half where that atom is much the lighter. Reactants and products are each at their lowest found, and apart, from runs that aren't among those timed here. Atoms count as bonded within 1.22 times the sum of their covalent radii plus 0.1 Å, and hollows of different stacking aren't told apart.", "search": "The learned potential PET-MAD began 18 scans and 40 guesses with the bonds half made, and refined the lowest, which it also tried at 24 other places. Another learned potential climbed from 32 copies of the lowest tops. DFT tried 4 of the lowest paths, and a lower one may exist. Moves between sites and conformers are taken to be faster than the step. One calculator jumped between all these structures, which is the likely cause of any warning on its trajectory's energy.", "known_errors": ["Against 15 barriers of small molecules on Ru, Rh, Ir and NiAl, derived from measurements (three are those of functionals that match molecular beams, one of them RPBE), the mean absolute error was 0.41 eV (46% of the mean size) in rev-vdW-DF2, 0.50 (55%) in r²SCAN+rVV10, 0.35 (39%) in optB88-vdW and 0.16 (18%) in RPBE. On average rev-vdW-DF2 put the 7 from the gas 0.56 eV (77%) too low, the 5 splittings on the surface 0.29 eV (31%) too low and the 3 recombinations 0.28 eV (22%) too high. In rev-vdW-DF2, 29 differences between them of over 0.2 eV (0.87 on average) were 58% off, and 86% had the right sign. So rev-vdW-DF2 missed our pass mark (0.2 eV and 25%, with differences under 50% off and 85% right in sign). RPBE met it. Trends between faces are barely tested. No measured case had a halogen, a precursor or a large ligand, or was on Mo or a silicide.", "A random 162 steps were searched again on PET-MAD alone, about three times as hard and from another seed. In rev-vdW-DF2 its top was over 0.1 eV lower (about 14% of a typical barrier) in 24, and that much higher in 11. Only 10 of the lower ones were converged saddles that lead to the products, and those were at most 0.5 eV lower.", "As a test of the program alone, VASP made r²SCAN+rVV10 single points on the same structures for 1099 steps of smaller fragments without spin. Its barriers differed from our DFT code's by a mean 0.004 eV (0.6% of their mean size), and by at most 0.03."], "outcome": "The top is a saddle that was converged on DFT's forces, with a negative curvature along its mode. DFT relaxations from its two sides gave the structures before and after it. Those could stop at 0.05 eV/Å, so either may be a shelf and no true minimum.", "top_above_the_reactants_eV": {"rev-vdW-DF2": 0.58, "r²SCAN+rVV10": 0.6, "optB88-vdW": 0.66, "RPBE": 0.57, "range": "0.09 eV, 15% of their mean size (0.08 eV without RPBE)"}, "reaction_energy_eV": {"rev-vdW-DF2": -0.79, "r²SCAN+rVV10": -0.89, "optB88-vdW": -0.67, "RPBE": -0.7, "range": "0.22 eV, 29% of their mean size (0.22 eV without RPBE)", "signs": "agree"}, "rates": {"about": "By transition-state theory, at kT/h over the highest in free energy of the top and the two sides, with no tunnelling, diffusion or count of equivalent paths. Where two fragments meet, a constant is per site, and is to be multiplied by both coverages. The adsorbate's atoms vibrate harmonically on a rigid slab, with imaginary modes and those under 50 cm⁻¹ raised to that, which understates the entropy of what is loosely bound.", "°C": [200, 300, 400], "forward": {"rev-vdW-DF2_zero_point_change_to_the_top_eV": -0.16, "rev-vdW-DF2_prefactor_over_the_top_at_300_°C_per_s": "1.6e+13", "log10_rate_constant_per_s": {"rev-vdW-DF2": [8.7, 9.6, 10.2], "r²SCAN+rVV10": [8.4, 9.3, 10.0], "optB88-vdW": [7.8, 8.8, 9.5], "RPBE": [8.8, 9.7, 10.3], "range": [1.0, 0.9, 0.8], "range_without_RPBE": [0.9, 0.8, 0.7]}}, "backward": {"rev-vdW-DF2_zero_point_change_to_the_top_eV": 0.02, "rev-vdW-DF2_prefactor_over_the_top_at_300_°C_per_s": "1.7e+13", "log10_rate_constant_per_s": {"rev-vdW-DF2": [-1.6, 1.1, 2.9], "r²SCAN+rVV10": [-2.9, 0.0, 2.0], "optB88-vdW": [-1.2, 1.3, 3.1], "RPBE": [-0.5, 2.0, 3.7], "range": [2.4, 2.0, 1.7], "range_without_RPBE": [1.7, 1.3, 1.1]}}}, "in_rev-vdW-DF2": {"apart": {"CH3C(C)CHC(CH3)CH2O*": "C to 4 Ru; C to 1 Ru (×3); O to 2 Ru", "CH3C(C)CHC(CH3)CHO*": "C to 4 Ru; C to 1 Ru (×3); C to 2 Ru; O to 2 Ru", "H*": "H to 3 Ru"}, "along_the_path": {"before": {"eV_against_the_top_on_the_structures_mesh": -0.22, "parting_C14–H16_Å": 1.16, "bonded": "C to 4 Ru; C to 1 Ru (×3); H to 1 Ru; O to 1 Ru"}, "top": {"eV_against_the_top_on_the_structures_mesh": 0.0, "parting_C14–H16_Å": 1.52, "bonded": "C to 4 Ru; C to 1 Ru (×4); H to 1 Ru; O to 1 Ru"}, "after": {"eV_against_the_top_on_the_structures_mesh": -0.82, "parting_C14–H16_Å": 2.92, "bonded": "C to 4 Ru; C to 1 Ru (×4); H to 2 Ru; O to 1 Ru"}}, "at_the_top": {"bonds_to_the_slab_Å": {"C1–Ru(s)": [2.1, 2.12, 2.17, 2.2], "C2–Ru(s)": [2.26], "C7–Ru(s)": [2.35], "C9–Ru(s)": [2.11], "C14–Ru(s)": [2.46], "H16–Ru(s)": [1.66], "O17–Ru(s)": [2.0]}, "own_bonds_Å": {"C1–C2": 1.44, "C2–C3": 1.51, "C2–C7": 1.44, "C7–C9": 1.47, "C9–C10": 1.53, "C9–C14": 1.52, "C14–O17": 1.34}, "bader_charge_e": -1.17, "bader_charges_e": {"C1": -0.57, "C2": -0.06, "C3": 0.02, "C7": -0.12, "C9": -0.1, "C10": 0.02, "C14": 0.56, "O17": -1.02}, "work_function_eV": {"clean": 5.2, "with_it": 4.32}, "d_band_centre_of_the_bonded_atoms_when_clean_eV": -1.38, "largest_move_of_a_slab_atom_Å": 0.16, "wavenumbers_cm-1": "820i 94 108 129 174 183 200 223 247 279 280 362 383 416 430 467 526 534 565 637 735 801 865 885 936 983 996 997 1036 1072 1131 1173 1213 1254 1293 1338 1351 1382 1397 1418 1425 1428 1852 2810 2883 2887 2944 2982 2998 3007 3032", "structure_Å": "C1 0.00 0.00 0.87; C2 0.51 -0.86 1.91; C3 -0.37 -1.68 2.82; H4 -0.43 -1.18 3.81; H5 -1.40 -1.78 2.45; H6 0.05 -2.69 2.98; C7 1.94 -0.93 2.07; H8 2.30 -1.80 2.64; C9 2.87 0.20 2.01; C10 4.08 0.06 2.95; H11 4.83 0.83 2.75; H12 3.74 0.16 4.00; H13 4.55 -0.93 2.83; C14 2.27 1.59 2.10; H15 1.55 1.70 2.95; H16 1.11 2.15 1.30; O17 3.15 2.59 2.02; Ru(s) 1.28 1.35 -0.15; Ru(s) 1.29 -1.43 -0.13; Ru(s) -1.42 -1.42 -0.02; Ru(s) -1.39 1.33 0.04; Ru(s) 3.58 -0.05 0.04; Ru(s) 3.56 2.72 0.06"}}, "run_times": ["a search for a fragment's poses with the learned potential PET-MAD (73 atoms): 449 s on 16 vCPUs (AMD EPYC).", "a search for a step's saddles with the learned potential PET-MAD (73 atoms): 361 s on 16 vCPUs (AMD EPYC).", "rev-vdW-DF2 search for a saddle and its ends in our DFT code, with the learned potential PET-MAD choosing the steps, 2 runs (73 atoms): 633 to 641 s each on 16 vCPUs (AMD EPYC, Intel Xeon).", "rev-vdW-DF2 relaxation of a slab in our DFT code (56 atoms): 27 s on 16 vCPUs (AMD EPYC).", "rev-vdW-DF2 single point on a slab in our DFT code, with a search for lower electronic states, 3 runs (56 to 73 atoms): 19 to 386 s each on 16 vCPUs (AMD EPYC, Intel Xeon).", "r²SCAN+rVV10 single point on a slab in our DFT code, with a search for lower electronic states, 2 runs (56 to 73 atoms): 107 to 788 s each on 16 vCPUs (AMD EPYC, Intel Xeon).", "optB88-vdW single point on a slab in our DFT code, with a search for lower electronic states, 2 runs (56 to 73 atoms): 68 to 83 s each on 16 vCPUs (Intel Xeon).", "RPBE single point on a slab in our DFT code, with a search for lower electronic states, 2 runs (56 to 73 atoms): 29 to 50 s each on 16 vCPUs (AMD EPYC).", "searches for saddles and their ends with a learned potential, and not DFT (73 atoms): 23 s on one shared H100.", "rev-vdW-DF2 force constants of an adsorbate by finite differences in our DFT code, 3 runs (73 atoms): 673 to 1,151 s each on 16 vCPUs (AMD EPYC, Intel Xeon)."]}